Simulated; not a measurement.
{"step": "WBr2* → WBr* + Br*", "face": "W(110)", "about": "Part of a network of reactions for the thermal atomic layer deposition of W on itself. The slab was cut from the crystal at rev-vdW-DF2's lattice (a = 3.172 Å), and is 6.7 Å thick, with its lowest 50% of atoms held. In rev-vdW-DF2's tests of this slab with Cl, CO and an adatom, a finer k-mesh than the energies' moved an energy of adsorption by up to 0.04 eV (2.1%), a wider cell (where the site was the same) by 0.010 eV (0.5%), and more held layers by 0.02 eV (0.8%), where the percentages are of those energies' mean size.", "method": "Plane-wave PAW DFT in our DFT code. rev-vdW-DF2 made the structures and vibrations, from starts that learned potentials proposed, and r²SCAN+rVV10, optB88-vdW and RPBE are single points on those structures. optB88-vdW is close kin to rev-vdW-DF2, so their agreement shows little, and RPBE has no dispersion, so it binds large fragments too weakly. A star marks what is adsorbed. Each fragment is alone in its cell on a clean face, where a film that grows is crowded and rough. Energies are electronic, with no zero-point energy unless they say so. The slab is W64, with its lowest 32 atoms held, in a cell of 1.14 nm² by 22.5 Å, with a dipole correction. Its k-mesh is 3×3 for structures and 3×3 for energies, which are extrapolated from a Gaussian smearing of 0.2 eV. Each energy had a search for lower electronic states. rev-vdW-DF2's also tested for a magnet, and the other methods have spin only where it found one. Wavenumbers are with the slab held still, so by the reduced mass the stretch of a bond to one of its atoms is too low, by up to about half where that atom is much the lighter. Reactants and products are each at their lowest found, and apart, from runs that aren't among those timed here. Atoms count as bonded within 1.22 times the sum of their covalent radii plus 0.1 Å, and hollows of different stacking aren't told apart.", "search": "The learned potential PET-MAD began 18 scans and 40 guesses with the bonds half made, and refined the lowest, which it also tried at 24 other places. Another learned potential climbed from 32 copies of the lowest tops. DFT tried 3 of the lowest paths, and a lower one may exist. Moves between sites and conformers are taken to be faster than the step. One calculator jumped between all these structures, which is the likely cause of any warning on its trajectory's energy.", "known_errors": ["Against 15 barriers of small molecules on Ru, Rh, Ir and NiAl, derived from measurements (three are those of functionals that match molecular beams, one of them RPBE), the mean absolute error was 0.41 eV (46% of the mean size) in rev-vdW-DF2, 0.50 (55%) in r²SCAN+rVV10, 0.35 (39%) in optB88-vdW and 0.16 (18%) in RPBE. On average rev-vdW-DF2 put the 7 from the gas 0.56 eV (77%) too low, the 5 splittings on the surface 0.29 eV (31%) too low and the 3 recombinations 0.28 eV (22%) too high. In rev-vdW-DF2, 29 differences between them of over 0.2 eV (0.87 on average) were 58% off, and 86% had the right sign. So rev-vdW-DF2 missed our pass mark (0.2 eV and 25%, with differences under 50% off and 85% right in sign). RPBE met it. Trends between faces are barely tested. No measured case had a halogen, a precursor or a large ligand, or was on Mo or a silicide.", "In all 26 whole reactions that were checked against tabulated enthalpies (of metal halides, carbonyls and RuO₄), all four methods put the way from the gaseous precursor to the film too far uphill, by a mean 1.6 to 1.9 eV a molecule (47% to 57% of the mean size). Their spread doesn't show this error, and how it's shared among the steps is unknown.", "A random 162 steps were searched again on PET-MAD alone, about three times as hard and from another seed. In rev-vdW-DF2 its top was over 0.1 eV lower (about 14% of a typical barrier) in 24, and that much higher in 11. Only 10 of the lower ones were converged saddles that lead to the products, and those were at most 0.5 eV lower.", "As a test of the program alone, VASP made r²SCAN+rVV10 single points on the same structures for 1099 steps of smaller fragments without spin. Its barriers differed from our DFT code's by a mean 0.004 eV (0.6% of their mean size), and by at most 0.03."], "outcome": "The top is a saddle that was converged on DFT's forces, with a negative curvature along its mode. DFT relaxations from its two sides gave the structures before and after it. Those could stop at 0.05 eV/Å, so either may be a shelf and no true minimum.", "top_above_the_reactants_eV": {"rev-vdW-DF2": 0.46, "r²SCAN+rVV10": 0.44, "optB88-vdW": 0.49, "RPBE": 0.55, "range": "0.11 eV, 23% of their mean size (0.05 eV without RPBE)"}, "reaction_energy_eV": {"rev-vdW-DF2": 0.02, "r²SCAN+rVV10": -0.11, "optB88-vdW": 0.03, "RPBE": -0.17, "range": "0.20 eV, of values near zero (0.14 eV without RPBE)", "signs": "too near zero to tell"}, "rates": {"about": "By transition-state theory, at kT/h over the highest in free energy of the top and the two sides, with no tunnelling, diffusion or count of equivalent paths. Where two fragments meet, a constant is per site, and is to be multiplied by both coverages. The adsorbate's atoms vibrate harmonically on a rigid slab, with imaginary modes and those under 50 cm⁻¹ raised to that, which understates the entropy of what is loosely bound.", "°C": [200, 300, 400], "forward": {"rev-vdW-DF2_zero_point_change_to_the_top_eV": -0.01, "rev-vdW-DF2_prefactor_over_the_top_at_300_°C_per_s": "4.6e+12", "log10_rate_constant_per_s": {"rev-vdW-DF2": [7.9, 8.7, 9.3], "r²SCAN+rVV10": [8.1, 8.9, 9.5], "optB88-vdW": [7.5, 8.4, 9.1], "RPBE": [7.0, 8.0, 8.7], "range": [1.1, 0.9, 0.8], "range_without_RPBE": [0.6, 0.5, 0.4]}}, "backward": {"rev-vdW-DF2_zero_point_change_to_the_top_eV": -0.01, "rev-vdW-DF2_prefactor_over_the_top_at_300_°C_per_s": "4.6e+12", "log10_rate_constant_per_s": {"rev-vdW-DF2": [8.0, 8.8, 9.4], "r²SCAN+rVV10": [6.9, 7.9, 8.6], "optB88-vdW": [7.9, 8.7, 9.3], "RPBE": [5.1, 6.4, 7.4], "range": [2.9, 2.4, 2.0], "range_without_RPBE": [1.1, 0.9, 0.8]}}}, "in_rev-vdW-DF2": {"apart": {"WBr2*": "W to 4 W; Br to 1 W (×2)", "WBr*": "W to 4 W", "Br*": "Br to 3 W"}, "along_the_path": {"before": {"eV_against_the_top_on_the_structures_mesh": -0.47, "parting_W1–Br2_Å": 2.51, "bonded": "W to 4 W; Br to 1 W (×2)"}, "top": {"eV_against_the_top_on_the_structures_mesh": 0.0, "parting_W1–Br2_Å": 2.93, "bonded": "W to 4 W; Br to 3 W; Br to 1 W"}, "after": {"eV_against_the_top_on_the_structures_mesh": -0.19, "parting_W1–Br2_Å": 3.72, "bonded": "W to 4 W; Br to 3 W; Br to 1 W"}}, "at_the_top": {"bonds_to_the_slab_Å": {"W1–W(s)": [2.46, 2.55, 2.78, 3.02], "Br2–W(s)": [2.77, 2.82, 2.88], "Br3–W(s)": [2.77]}, "own_bonds_Å": {"W1–Br2": 2.93, "W1–Br3": 2.52}, "bader_charge_e": -0.76, "bader_charges_e": {"W1": 0.24, "Br2": -0.51, "Br3": -0.49}, "work_function_eV": {"clean": 5.02, "with_it": 4.62}, "d_band_centre_of_the_bonded_atoms_when_clean_eV": 0.0, "largest_move_of_a_slab_atom_Å": 0.14, "wavenumbers_cm-1": "45i 42 52 56 86 102 131 162 192", "structure_Å": "W1 0.00 0.00 1.91; Br2 1.35 -2.58 2.28; Br3 -1.76 1.51 2.90; W(s) 1.79 -1.01 0.04; W(s) 0.84 1.52 0.04; W(s) -1.06 -1.08 -0.03; W(s) -1.91 1.53 0.14; W(s) 2.70 -3.64 0.05; W(s) -0.09 -3.65 0.03"}}, "run_times": ["a search for a fragment's poses with the learned potential PET-MAD (67 atoms): 220 s on 16 vCPUs (Intel Xeon).", "a search for a step's saddles with the learned potential PET-MAD (67 atoms): 353 s on 16 vCPUs (AMD EPYC).", "rev-vdW-DF2 search for a saddle and its ends in our DFT code, with the learned potential PET-MAD choosing the steps (67 atoms): 1,810 s on 16 vCPUs (AMD EPYC).", "rev-vdW-DF2 relaxation of a slab in our DFT code (64 atoms): 78 s on 16 vCPUs (Intel Xeon).", "rev-vdW-DF2 single point on a slab in our DFT code, with a search for lower electronic states, 3 runs (64 to 67 atoms): 35 to 354 s each on 16 vCPUs (AMD EPYC, Intel Xeon).", "r²SCAN+rVV10 single point on a slab in our DFT code, with a search for lower electronic states, 2 runs (64 to 67 atoms): 129 to 196 s each on 16 vCPUs (AMD EPYC, Intel Xeon).", "optB88-vdW single point on a slab in our DFT code, with a search for lower electronic states, 2 runs (64 to 67 atoms): 38 to 75 s each on 16 vCPUs (AMD EPYC).", "RPBE single point on a slab in our DFT code, with a search for lower electronic states, 2 runs (64 to 67 atoms): 36 to 98 s each on 16 vCPUs (AMD EPYC, Intel Xeon).", "searches for saddles and their ends with a learned potential, and not DFT (67 atoms): 19 s on one shared H100.", "rev-vdW-DF2 force constants of an adsorbate by finite differences in our DFT code (67 atoms): 375 s on 16 vCPUs (AMD EPYC)."]}